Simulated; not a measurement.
{"formula": "Ag3Au4Ga4", "space_group": "P-1", "property": "optical response and colour of a metal", "method": {"name": "r²SCAN", "program": "dft", "known_error": "In our tests on 21 metals, its reflectance near 633 nm missed the measured one by 4 percentage points in the median, but by 19 to 28 in copper, TiN and AuAl₂, and in an earlier test by 38 in VN."}, "notes": ["The spectrum is that of independent particles, without local fields or spin–orbit coupling. The free electrons' damping isn't calculated, but taken as 0.1 eV. The transitions between bands are smeared by 0.1 eV, and their lifetimes, which would smooth peaks and dips, are left out.", "A reflectance is a flat surface's at normal incidence, and the colour is that of its mirror reflection in daylight. They and ε are means over polarisations. The film is free-standing and has that mean ε, and the sunlight is AM1.5G. The sphere is far smaller than the wavelength, and a value for a range is a mean over photon energy.", "r²SCAN puts the filled d bands of Ag and Au too high, so any transitions from them begin too low, in a true metal by some tenths of an eV.", "The lowest plasmon is taken as the first energy at which ε₁ rises through zero with an ε₂ under 2, or under 5 if that zero is sharp. The strongest peak of energy loss can lie far higher. Over 8 eV ε₁ often grazes zero, so the plasmon can be many eV wide, and another zero could have counted. Its energy hasn't been tested against measurement.", "The remaining notes are on the crystal's structure and ground state.", "The crystal's structure is within 0.1 Å of space group Immm."], "structure": {"cell": {"a": 2.998, "b": 4.554, "c": 14.209, "alpha": 99.04, "beta": 96.26, "gamma": 90.21}, "sites": [["Ag", "1a", 0, 0, 0], ["Ag", "2i", 0.1407, 0.6418, 0.2805], ["Au", "2i", 0.3164, 0.8142, 0.6308], ["Au", "2i", 0.4508, 0.4509, 0.9006], ["Ga", "2i", 0.269, 0.2678, 0.5362], ["Ga", "2i", 0.4058, 0.9093, 0.8167]], "relaxed_in": "r²SCAN", "starting_structure": "a calculated one from the Alexandria database"}, "values": {"unscreened_plasma_energy_of_free_electrons_eV": 6.04, "least_unscreened_plasma_energy_over_polarisations_eV": 5.36, "polarisation_of_plasmon_and_onset": "in the direction in which the crystal conducts best", "lowest_plasmon_eV": 11.43, "interband_onset_eV": null, "reflectance_percent": {"450 nm": 71, "550 nm": 72, "633 nm": 74, "650 nm": 75}, "permittivity_at_633_nm": {"ε1": -18, "ε2": 18}, "interband_ε2": {"0.5 eV": 106, "0.75 eV": 79, "1 eV": 65, "1.25 eV": 42, "1.5 eV": 29, "2 eV": 18, "3 eV": 8.8, "5 eV": 4.3}, "plasmonic_quality_−ε1/ε2_at_633_nm": 0.99, "colour_CIELAB": {"L*": 88, "a*": 1, "b*": 1, "C*": 1}, "sunlight_absorbed_by_an_opaque_piece_percent": 23, "daylight_through_a_10_nm_film_percent": 21, "width_of_hyperbolic_range_eV": 0.0, "absorption_of_a_small_sphere_in_water_um2_per_um3": {"400 to 700 nm": 13, "700 to 1350 nm": 2.3}, "mean_interband_ε2_from_800_to_2500_nm": 61}, "ground_state": {"method": "r²SCAN", "program": "dft", "energy_above_hull_meV_per_atom": 79, "magnetic_order": "none"}, "notes_on_the_results": {"notes": ["The free electrons' plasma energy is 6.04 eV (6.8 along b, 5.9 along a and 5.4 perpendicular to the ab plane). The plasmon is given for light polarised in the direction in which the crystal conducts best. With the transitions between bands, the lowest plasmon lies at 11.43 eV, where that polarisation's ε₁ rises through zero and ε₂, with the free electrons' part, is 1.7.", "For light polarised in the direction in which the crystal conducts best, the ε₂ of the transitions between bands is already over 1 at 0.3 eV, the lowest energy that is looked at, so no onset is given. A clear window, in which it stays under 1 just above the plasmon, is looked for only where the plasmon lies under 5 eV.", "At 633 nm, depending on the polarisation, the reflectance runs from 72 to 77%, a contrast of 5 points.", "The absorption of a small sphere of it in water has no strong, clear peak between 0.5 and 5 eV, but rises to 111 μm² per μm³ by 5 eV. The sphere's plasmon needs ε₁ near −3.5 and a small ε₂."]}, "run_times": {"this_property": ["r²SCAN single point with independent-particle optics (11 atoms, 360 k-points, 180-point k-mesh for the optics, 151 bands, k·p interpolation between the k-points): 2.9 min on 16 vCPUs (Intel Xeon)."]}}